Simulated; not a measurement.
{"material": "amorphous Si₇₆Ba₁₄Al₁₀ oxynitride with 16% N", "nominal_atomic_percent": {"Al": 3.74, "Ba": 5.23, "N": 10.02, "O": 52.61, "Si": 28.4}, "how_its_cells_were_made": "The learned potential PET-MAD-S 1.6 cooled 6 melts of about 101 atoms (starting temperature 3800 to 4500 K) at 83 to 99 K/ps, with its pressure corrected to DFT's, to 45% of their starting temperature, and then to 300 K in a few ps. VASP, in r²SCAN+rVV10 without spin, then relaxed each glass's atoms and volume at 0 K. Springs kept the hot anions from pairing. So fast a quench leaves more disorder than a real glass has, and the composition may really crystallise or unmix.", "cell": "Number 5 of 6. One cell's values scatter about the glass's.", "atoms_in_the_cell": {"Al": 3, "Ba": 6, "N": 11, "O": 54, "Si": 30}, "structure": {"method": "A learned potential's quench, last relaxed in r²SCAN+rVV10 by our DFT code.", "cubic_cell_side_angstrom": 11.572, "positions_angstrom": {"Al": [[9.82, 9.89, 7.91], [6.63, 3.68, 2.21], [2.63, 0.9, 9.89]], "Ba": [[2.58, 1.93, 6.14], [3.35, 8.96, 8.49], [7.06, 1.4, 6.68], [9.82, 2.02, 1.11], [2.4, 3.1, 2.07], [7.08, 7.5, 4.48]], "N": [[5.01, 3.26, 6.46], [4.8, 8.15, 1.15], [4.72, 5.5, 5.3], [9.23, 3.21, 10.38], [11.54, 2.91, 5.67], [5.1, 5.66, 8.16], [6.82, 0.09, 2.55], [1.68, 6.85, 8.63], [6.59, 2.34, 0.76], [4.39, 3.75, 10.32], [0.01, 11.22, 1.91]], "O": [[6.48, 0.88, 9.03], [4.62, 1.03, 2.13], [10.21, 1.16, 3.81], [6.33, 3.6, 3.9], [1.91, 4.72, 10.41], [9.02, 10.57, 1.33], [7.31, 6.16, 6.61], [10.95, 8.76, 0.73], [7.0, 9.06, 2.22], [2.89, 7.3, 6.23], [7.11, 6.68, 1.52], [8.14, 4.89, 8.58], [10.01, 8.06, 5.2], [9.05, 10.26, 6.36], [2.54, 2.11, 11.22], [2.6, 7.4, 10.96], [2.52, 8.45, 2.44], [9.26, 4.35, 6.24], [0.44, 6.46, 6.23], [1.04, 1.08, 4.02], [8.2, 4.4, 1.81], [6.61, 4.4, 10.43], [9.77, 6.59, 1.53], [4.49, 7.81, 3.94], [4.02, 11.5, 9.56], [2.4, 6.23, 3.93], [9.58, 2.19, 7.71], [4.48, 10.23, 3.08], [5.18, 0.5, 4.9], [11.13, 8.79, 7.43], [11.16, 10.37, 4.57], [2.53, 2.39, 8.82], [5.8, 11.43, 11.49], [8.58, 5.8, 11.05], [5.29, 4.39, 1.27], [9.71, 6.67, 7.43], [3.1, 6.05, 1.45], [0.12, 6.54, 11.05], [5.94, 9.84, 9.4], [11.51, 3.21, 2.8], [1.4, 11.28, 9.72], [8.61, 9.39, 9.06], [3.66, 3.2, 4.1], [10.67, 11.28, 8.4], [10.62, 11.03, 11.01], [6.86, 7.41, 8.95], [7.25, 8.55, 11.22], [11.3, 1.72, 9.89], [0.59, 6.73, 2.05], [4.94, 6.37, 10.81], [5.54, 8.08, 6.71], [2.69, 4.85, 7.01], [8.62, 9.89, 3.88], [11.08, 3.91, 8.27]], "Si": [[2.1, 6.87, 2.48], [1.51, 6.34, 10.17], [10.81, 7.49, 6.57], [4.36, 4.75, 6.86], [6.16, 6.92, 7.57], [3.87, 6.96, 0.31], [5.2, 5.16, 9.76], [11.44, 0.01, 3.5], [8.67, 5.49, 7.21], [10.25, 2.75, 9.16], [2.74, 3.34, 10.13], [4.1, 8.76, 2.64], [11.4, 0.09, 9.74], [11.39, 2.34, 4.14], [3.65, 6.72, 4.88], [10.47, 3.34, 6.81], [7.93, 10.38, 2.48], [6.52, 8.12, 1.0], [8.44, 5.83, 1.09], [8.3, 4.51, 10.12], [5.63, 11.42, 9.84], [6.0, 0.83, 1.19], [9.77, 9.7, 5.04], [11.14, 7.18, 0.87], [5.23, 0.09, 3.39], [4.97, 3.77, 4.8], [7.24, 8.85, 9.62], [5.61, 3.48, 11.53], [10.64, 10.34, 0.91], [1.84, 6.28, 7.09]]}}, "density": {"method": "The volume that VASP's r²SCAN+rVV10 gave after the learned potential's quench.", "known_error": "It was 4% from the measured density (root mean square) in 45 oxide glasses and dense films.", "g_per_cm3": 2.96}, "thermal_conductivity": {"method": "Calculated by the harmonic theory of Allen and Feldman, in r²SCAN+rVV10 without spin, by our plane-wave PAW DFT code. That relaxed the cell's atoms again at its volume, to 0.003 eV/Å, and found its force constants by perturbation theory, at 500 eV and Γ. They were interpolated to 4×4×4 wavevectors, with the long-ranged forces of the Born charges. A mode's diffusivity sums its couplings to the others by the heat flux, and we gave that sum's delta function a Gaussian's standard deviation of 1.4 meV, which is four spacings of the lower half of the modes. The modes have Bose–Einstein statistics, and the structure is frozen at every temperature. Anharmonicity, the long free paths of sound waves, any electrons' heat and a film's interfaces are left out.", "known_error": "It usually reads low, and it failed its check on films. For about 55 bulk oxide glasses at room temperature, it gave a median 0.8 of the measured value, and 0.65 to 1.1 for eight in ten. About a quarter of those were measured as diffusivities, which we multiplied by our own heat capacities. For 19 oxide and nitride films the median was 0.8 too, but that range was 0.5 to 1.6, and it predicted the changes between one laboratory's films no better than assuming none. In–Zn and In–Ga–Zn oxides read 0.45 to 0.75, and no oxide of Hf or Zr could be checked. Other temperatures are nearly unchecked, and the cold values can be much lower still, as Si₃N₄'s was at 100 K.", "at_300_k_w_per_m_k": 0.721, "along_x_y_and_z_at_300_k_w_per_m_k": [0.69, 0.666, 0.808], "by_temperature_w_per_m_k": {"100 K": 0.344, "150 K": 0.485, "200 K": 0.588, "250 K": 0.664, "300 K": 0.721, "400 K": 0.8, "500 K": 0.849, "600 K": 0.881}}, "dielectric_response": {"method": "Perturbation theory in r²SCAN+rVV10 by our DFT code, on a shifted 2×2×2 mesh, with the ions' part from the harmonic modes at Γ. One soft mode can dominate that part in a cell.", "known_error": "These weren't themselves checked against measurements. In 356 oxide cells both constants were a median 2% above those of a method in VASP, whose static constant erred by about 25% against measured oxides. That one was 1.6 to 1.8 times too high for five of nine films with much La or Zr, and only 0.4 to 0.6 of the four highest measured constants, those of Nb₂O₅, SrTa₂O₆, LaLuO₃ and a bismuth borate.", "electronic_dielectric_constant": 2.58, "static_dielectric_constant": 7.61, "mean_born_charges_e": {"Al": 2.59, "Ba": 2.6, "N": -2.01, "O": -1.73, "Si": 3.08}}, "run_times": ["r²SCAN+rVV10 relaxation, perturbation theory with a field and Allen–Feldman sums in our DFT code (104 atoms): 546 s on 16 vCPUs (AMD EPYC)."]}